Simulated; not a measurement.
{"formula": "CuCrO2", "space_group": "R-3m", "property": "the optical frequencies, with the atoms that move in each", "method": {"name": "lattice dynamics at Γ, starting from the crystal as relaxed in SCAN", "program": "VASP 6.6.1", "run_in": "SCAN", "as_run": ["VASP calculated the vibrations at Γ from displacements in SCAN, for the relaxed crystal, in its magnetic order and averaged over that order's domains."], "in_general": "The harmonic frequencies at the zone centre of the primitive cell are calculated in the ground state's own method and magnetic order, for a metal or an insulator. They leave out the longitudinal shift, anharmonicity and the rest of the zone, so they can't show that a crystal is stable. Against 15 or more crystals' measurements, r²SCAN's and HSE06's highest frequency was typically 2 or 3% off, more if soft. Our DFT code gives the force constants, or VASP the forces on displaced atoms, from which our own scripts take them. The scripts impose the crystal's symmetry and the acoustic sum rule, and find the modes."}, "notes": ["VASP calculated the vibrations at Γ from displacements in SCAN, for the relaxed crystal, in its magnetic order and averaged over that order's domains."], "values": {"lowest_optical_vibration_at_Γ_in_cm⁻¹": 145, "highest_vibration_at_Γ_without_the_longitudinal_shift_in_cm⁻¹": 707}, "structure": {"cell": {"a": 2.956, "c": 17.089}, "sites": [["Cu", "3a", 0, 0, 0], ["Cr", "3b", 0, 0, 0.5], ["O", "6c", 0, 0, 0.1074]], "relaxed_in": "SCAN", "starting_structure": "a measured one from the Crystallography Open Database"}, "notes_on_the_results": {"notes": ["Optical vibrations at Γ in cm⁻¹, each with the element that has the largest share of its kinetic energy: 145 (×2, 56% Cu), 381 (52% Cr), 461 (×2, 100% O), 508 (×2, 67% O), 692 (78% O), 707 (100% O). In a polar crystal these are the transverse frequencies.", "Each element's frequency in cm⁻¹, if one of its atoms moved in every primitive cell, all in step, with the other atoms held, as a root mean square over sites and directions: Cu 216, Cr 325 and O 525. That leaves out the forces between an atom and its own copies, the nearest 3.0 Å away, so an atom that moved alone could be far faster. The root mean square of all the frequencies at Γ, with the three acoustic ones as zero, is 419 cm⁻¹."]}, "run_times": {"this_calculation": ["VASP, SCAN forces in one displaced cell for Γ phonons, 12 runs (8 atoms, 200 k-points, spin-polarised): 3.4 to 5.8 min each on 16 vCPUs, summing to 52 min."]}}